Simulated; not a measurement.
{"formula": "CsSb2F7", "space_group": "C2/c", "property": "spin–orbit splittings at the band edges", "method": {"name": "r²SCAN with spin–orbit coupling", "program": "dft", "known_error": "In our tests on 11 semiconductors with no atom heavier than tellurium, r²SCAN's split-off energies were typically 5% under the measured ones (in Carrier and Wei, arXiv:cond-mat/0403409), while its gaps are usually too narrow, and its spin splittings have had only one test against measurement (Sakano et al., arXiv:1205.3005)."}, "notes": ["The bands, and so the gap, were made self-consistent with spin–orbit coupling, with no atom moved.", "The crystal has an inversion, which with time reversal keeps every level twofold, so no band's spins are split.", "Coordinates of k are in the reciprocal axes of the conventional cell.", "The remaining notes are on the crystal's structure and ground state.", "The gap of a halide in r²SCAN is typically 25 to 35% too narrow, by our tests."], "structure": {"cell": {"a": 19.306, "b": 6.877, "c": 5.516, "beta": 90.44}, "sites": [["Cs", "4c", 0.25, 0.25, 0], ["Sb", "8f", 0.0814, 0.2324, 0.5332], ["F", "4e", 0, 0.9203, 0.25], ["F", "8f", 0.0814, 0.3799, 0.8369], ["F", "8f", 0.1316, 0.0198, 0.6961], ["F", "8f", 0.1777, 0.3317, 0.4955]], "relaxed_in": "r²SCAN", "starting_structure": "a measured one from the Crystallography Open Database"}, "values": {"r²SCAN_gap_without_the_coupling_eV": 4.84, "r²SCAN_gap_with_the_coupling_eV": 4.81, "valence_top_at": "zone-boundary point k = (1, 0, 0)", "conduction_bottom_at": "Γ", "valence_spin_splitting_meV": 0, "valence_spin_splitting_coefficient_α_eV_Å": 0, "conduction_spin_splitting_meV": 0, "conduction_spin_splitting_coefficient_α_eV_Å": 0}, "ground_state": {"method": "r²SCAN", "program": "dft", "energy_above_hull_meV_per_atom": 0, "magnetic_order": "none"}, "notes_on_the_results": {"notes": ["Without the coupling, neither edge is a threefold level that lies clear of the other bands, so no split-off energy is given."]}, "run_times": {"this_property": ["r²SCAN+SOC single point with band energies (20 atoms, 24 k-points, with a search for the band edges over many further k-points): 21 s on 16 vCPUs (AMD EPYC)."]}}